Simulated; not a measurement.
{"formula": "Cs4Pb3Cl10", "space_group": "I4/mmm", "property": "effective masses", "method": {"name": "r²SCAN+rVV10 without spin–orbit coupling or phonons, as the bare bands' conductivity masses, averaged over each edge's carriers at 300 K", "program": "The DFT code and BoltzTraP2 26.3.1", "known_error": "Without spin–orbit coupling, masses in compounds of Tl, Pb, Bi, Po or At can be far off, and in our tests on two lead chalcogenides were about four times the measured ones or more."}, "notes": ["A carrier's mass is the harmonic mean over directions.", "The distance to the next band is the least at one k-point, among the states within 0.1 eV of the edge.", "Spin–orbit coupling on its heavy atoms can change the masses markedly.", "Values are capped at 50 mₑ. A heavier mass is only rough, and the interpolation's noise can make it far too light.", "Coordinates of k are in the reciprocal axes of the conventional cell.", "The remaining notes are on the crystal's structure and ground state.", "Without spin–orbit coupling, the gap in r²SCAN+rVV10 of a halide of Tl or Pb is typically about 10% too narrow.", "With spin–orbit coupling a gap in r²SCAN+rVV10 is usually too narrow, so it needn't be nearer the real one than the gap without."], "structure": {"cell": {"a": 5.616, "c": 39.421}, "sites": [["Cs", "4e", 0, 0, 0.3005], ["Cs", "4e", 0, 0, 0.4312], ["Pb", "2a", 0, 0, 0], ["Pb", "4e", 0, 0, 0.1439], ["Cl", "4c", 0, 0.5, 0], ["Cl", "4e", 0, 0, 0.0714], ["Cl", "4e", 0, 0, 0.2151], ["Cl", "8g", 0, 0.5, 0.1393]], "relaxed_in": "r²SCAN+rVV10", "starting_structure": "a calculated one from the Alexandria database"}, "values": {"electron_mass_mₑ": 0.4, "electron_masses_by_direction_mₑ": {"in the ab plane": 0.27, "along c": 10}, "electron_density_of_states_mass_mₑ": 0.9, "effective_density_of_conduction_states_at_300_K_per_cm3": 2.1e+19, "conduction_bottom_at": "zone-boundary point k = (0.5, 0.5, 0)", "distance_to_the_next_conduction_band_eV": 0.0, "hole_mass_mₑ": 0.36, "hole_masses_by_direction_mₑ": {"in the ab plane": 0.24, "along c": "over 50"}, "hole_density_of_states_mass_mₑ": 0.63, "effective_density_of_valence_states_at_300_K_per_cm3": 1.3e+19, "valence_top_at": "zone-boundary point k = (0.5, 0.5, 0)", "distance_to_the_next_valence_band_eV": 0.35}, "ground_state": {"method": "r²SCAN+rVV10", "program": "dft", "energy_above_hull_meV_per_atom": 25, "magnetic_order": "none"}, "notes_on_the_results": {"notes": ["Holes, whose edge lies at the zone-boundary point k = (0.5, 0.5, 0): 0.24 mₑ in the ab plane and 54000 along c, with a harmonic mean of 0.36. Their density-of-states mass, with all bands and valleys, is 0.63 mₑ. At the edge's own wavevector, the next band lies 0.35 eV lower. Among the states within 0.1 eV of the edge, that vertical distance is no smaller."]}, "run_times": {"this_property": ["r²SCAN+rVV10 single point with band energies, 6 runs (17 atoms, 25 k-points): from 12 s (bands at 248 k-points) to 44 s (bands at 320 k-points) on 16 vCPUs, summing to 2.8 min.", "r²SCAN+rVV10 single point with band energies (17 atoms, 25 k-points, bands at 1 k-point): 17 s on 4 vCPUs (Intel Xeon).", "BoltzTraP2, band interpolation and Boltzmann transport (17 atoms, 9 bands, 407 irreducible k-points): 6 s on 4 vCPUs (AMD EPYC).", "Together these used 46 vCPU-minutes."]}}